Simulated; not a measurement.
{"formula": "Ra2MgPuO6", "space_group": "Fm-3m", "property": "band gap", "method": {"name": "HSE06, without phonons or spin–orbit coupling", "program": "dft", "known_error": "We have no test on such magnets, and in our tests on four magnetic dioxides of actinides HSE06 missed the measured gap by 0.3 eV on average."}, "notes": ["Whether the gap is direct is judged in the zone of the magnetic cell, which is twice as large as the crystal's primitive cell and folds its bands.", "HSE06 with spin–orbit coupling isn't set up here for magnets.", "Spin–orbit coupling, which is left out, splits a partly filled f shell, and may change this gap markedly.", "The remaining notes are on the crystal's structure and ground state.", "Nearly all the compounds of Ra from which the hull is built are copies of like elements' compounds, so a missing competing phase is likelier than usual.", "A partly filled 5f shell has several states in r²SCAN, and a calculation can end in one that is up to 0.1 eV per atom above the lowest, with another gap and another ranking of the magnetic orders.", "r²SCAN puts the filled 5f levels of plutonium too high and the empty ones too low, so the real gap may be much wider than r²SCAN's, as it was by 1.5 to 2 eV in our tests of three dioxides.", "r²SCAN can choose the wrong magnetic order, or give one to a crystal that really has none."], "caution": "Some of these results are doubtful; see the notes after them.", "structure": {"cell": {"a": 8.463}, "sites": [["Ra", "8c", 0.25, 0.25, 0.25], ["Mg", "4a", 0, 0, 0], ["Pu", "4b", 0.5, 0.5, 0.5], ["O", "24e", 0.2547, 0, 0]], "relaxed_in": "r²SCAN", "starting_structure": "a guess, made by putting other elements into another crystal's structure, with its cell estimated from like compounds, by learned potentials and a fit to DFT's volumes"}, "values": {"band_gap_eV": 2.7, "gap_type": "direct", "least_direct_gap_eV": 2.7, "band_gap_with_spin_orbit_eV": null}, "ground_state": {"method": "r²SCAN", "program": "dft", "energy_above_hull_meV_per_atom": 0, "band_gap_eV": 0.79, "band_gap_with_spin_orbit_eV": 0.67, "magnetic_order": "antiferromagnetic", "kind_of_order_is_decided_in_this_method": false}, "notes_on_the_results": {"notes": ["HSE06's state is the lower of two that were found with the d or f orbitals filled differently, by 22 meV per atom.", "The remaining notes are on the crystal's structure and ground state.", "The ground state's moments on plutonium are the spins alone, without the orbital moments that spin–orbit coupling brings. The real moments on plutonium, and their order, may be quite different, or they may vanish.", "The magnetic order is undecided, since the lowest states are too close to rank with confidence.", "The gap depends on the order: in r²SCAN and on the same k-points, another state, with a net moment of 2.0 μB per formula unit, has a gap that is 0.10 eV narrower.", "In its magnetic order, a distortion strains the crystal by up to 0.4%, which is averaged out in the structure that is given."]}, "run_times": {"this_property": ["HSE06 single point with band energies, 2 runs (20 atoms, 25 k-points, bands at 3 k-points, spin-polarised): 8.0 to 10 min each on 32 vCPUs (Intel Xeon).", "PBEsol+U single point, 2 runs (20 atoms, 16 k-points, spin-polarised): 14 to 44 s each on 4 vCPUs (Intel Xeon).", "PBEsol+U search for the lowest filling of the orbitals (20 atoms, 16 k-points, spin-polarised, light settings): 10 min on 4 vCPUs (Intel Xeon).", "Together these used 10 vCPU-hours."]}}